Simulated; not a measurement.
{"formula": "LaAgOSe", "space_group": "P4/nmm", "property": "effective masses", "method": {"name": "r²SCAN without spin–orbit coupling or phonons, as the bare bands' conductivity masses, averaged over each edge's carriers at 300 K", "program": "The DFT code and BoltzTraP2 26.3.1", "known_error": "In our tests against HSE06 with spin–orbit coupling, r²SCAN's mean masses were 8% off for the electrons of 12 semiconductors and 13% off for the holes of nine, which were mostly too light."}, "notes": ["A carrier's mass is the harmonic mean over directions.", "The distance to the next band is the least at one k-point, among the states within 0.1 eV of the edge.", "The remaining notes are on the crystal's structure and ground state.", "r²SCAN puts Cu's and Ag's filled d levels too high, so such a compound's gap is typically 0.6 to 1.1 eV too narrow, and can close."], "values": {"electron_mass_mₑ": 0.32, "electron_masses_by_direction_mₑ": {"in the ab plane": 0.31, "along c": 0.37}, "electron_density_of_states_mass_mₑ": 0.31, "effective_density_of_conduction_states_at_300_K_per_cm3": 4.3e+18, "conduction_bottom_at": "Γ", "distance_to_the_next_conduction_band_eV": 1.1, "hole_mass_mₑ": 0.7, "hole_masses_by_direction_mₑ": {"in the ab plane": 0.56, "along c": 1.4}, "hole_density_of_states_mass_mₑ": 1.6, "effective_density_of_valence_states_at_300_K_per_cm3": 4.9e+19, "valence_top_at": "Γ", "distance_to_the_next_valence_band_eV": 0.0}, "structure": {"origin_choice": 2, "cell": {"a": 4.129, "c": 9.422}, "sites": [["Ag", "2a", 0.75, 0.25, 0], ["La", "2c", 0.25, 0.25, 0.3718], ["O", "2b", 0.75, 0.25, 0.5], ["Se", "2c", 0.25, 0.25, 0.8036]], "relaxed_in": "r²SCAN", "starting_structure": "a calculated one, made by putting other elements into a structure from the Materials Project or the Crystallography Open Database and relaxing it with the learned potential PET-OMat"}, "ground_state": {"method": "r²SCAN", "program": "dft", "energy_above_hull_meV_per_atom": 0, "magnetic_order": "none"}, "notes_on_the_results": {"notes": ["Two bands meet at the valence top."]}, "run_times": {"this_property": ["r²SCAN single point with band energies, 3 runs (8 atoms, 64 k-points): from 11 s (bands at 40 k-points) to 18 s (bands at 157 k-points) on 4 vCPUs (AMD EPYC), summing to 45 s.", "r²SCAN single point with band energies, 3 runs (8 atoms, 64 k-points): from 10 s to 11 s (both of those: bands at 320 k-points) on 16 vCPUs (AMD EPYC), summing to 32 s.", "BoltzTraP2, band interpolation and Boltzmann transport (8 atoms, 3 bands, 499 irreducible k-points): 13 s on 4 vCPUs (AMD EPYC).", "Together these used 12 vCPU-minutes."]}}